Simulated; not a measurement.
{"formula": "TiAl3C3", "space_group": "P6_3/mmc", "property": "electric field gradients and quadrupole couplings", "method": {"name": "r²SCAN", "program": "dft", "known_error": "In our tests on 74 crystals, 83 quadrupole couplings of various elements lay typically 10% from the measured ones, and within 25% four times in five, though small ones can be far off."}, "notes": ["The gradients are for atoms at rest. Vzz is the tensor's principal value of largest size. A coupling is the size of eQVzz/h, for the isotope's tabulated quadrupole moment Q (Stone, IAEA, INDC(NDS)-0833, 2021). A site's number counts its element's sites in the structure's order."], "caution": "Some of these results are doubtful; see the notes after them.", "structure": {"cell": {"a": 3.294, "c": 16.275}, "sites": [["Ti", "2a", 0, 0, 0], ["Al", "2c", "1/3", "2/3", 0.25], ["Al", "4f", "1/3", "2/3", 0.6262], ["C", "2d", "1/3", "2/3", 0.75], ["C", "4f", "1/3", "2/3", 0.0837]], "relaxed_in": "r²SCAN", "starting_structure": "a calculated one from the Open Quantum Materials Database"}, "values": {"sites": {"Ti": {"Vzz_1e21_V_per_m2": -1.0, "asymmetry": 0.0, "isotope": "49Ti", "quadrupole_coupling_size_MHz": 5.96, "highest_NQR_line_MHz": 1.28}, "Al1": {"Vzz_1e21_V_per_m2": 7.84, "asymmetry": 0.0, "Vzz_axis": "along c", "isotope": "27Al", "quadrupole_coupling_size_MHz": 27.8, "highest_NQR_line_MHz": 8.34}, "Al2": {"Vzz_1e21_V_per_m2": -0.34, "asymmetry": 0.0, "Vzz_axis": "along c (towards a neighbouring C)", "isotope": "27Al", "quadrupole_coupling_size_MHz": 1.21, "highest_NQR_line_MHz": 0.362}, "C1": {"Vzz_1e21_V_per_m2": 1.33, "asymmetry": 0.0}, "C2": {"Vzz_1e21_V_per_m2": -0.03}}}, "ground_state": {"method": "r²SCAN", "program": "dft", "energy_above_hull_meV_per_atom": 58, "magnetic_order": "none"}, "notes_on_the_results": {"notes": ["By Löwdin's projections, Al1's p orbital along the axis of Vzz holds 0.43 electrons, and the two across it 0.53 each on average; Al2's p orbital along the axis of Vzz holds 0.57 electrons, and the two across it 0.54 each on average. These counts move charge from anions to cations, so they compare only between sites with like neighbours, and to about 0.03 electron. In our tests an imbalance of under 0.2 electron followed the gradient poorly.", "At Ti, C1 and C2, a coarser mesh of k-points may change the gradient by up to a quarter, or by 0.04 × 10²¹ V/m² where it is small.", "At C2 the asymmetry comes out as 0.00. Only Vzz is given as a value, and it shows only that the gradient is near zero, since in a metal so small a one may be mostly the k-mesh's noise."]}, "run_times": {"this_property": ["r²SCAN single point with electric field gradients (14 atoms, 1,444 k-points): 5 s on 16 vCPUs (AMD EPYC).", "r²SCAN single point with electric field gradients (14 atoms, 675 k-points): 6 s on 4 vCPUs (AMD EPYC).", "r²SCAN single point (14 atoms, 675 k-points): 7 s on 4 vCPUs (AMD EPYC).", "Together these used 2.2 vCPU-minutes."]}}